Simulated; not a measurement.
{"formula": "Cs2YNpSe4", "space_group": "P2/m", "property": "Bader charges", "method": {"name": "r²SCAN+rVV10, with Bader's analysis of the density", "program": "our DFT code", "known_error": "In our tests on over 100 crystals, our DFT code's and VASP's mean charges of an element differed by 0.01 e in the median, and by about 0.3 e at most, in perchlorates, where our DFT code's match a calculation with all the electrons."}, "notes": ["A Bader charge is not an oxidation state: in a salt it's usually smaller, and in an alloy it also counts how the atoms share the space.", "Our own script averages the atoms' charges, and gives any maximum of the density on a bond between two like atoms of a non-metal or metalloid to those atoms.", "The values leave out spin–orbit coupling.", "The remaining notes are on the crystal's structure and ground state.", "A partly filled 5f shell has several states in r²SCAN, and a calculation can end in one that is up to 0.1 eV per atom above the lowest, with another gap and another ranking of the magnetic orders.", "The ground state's moments on neptunium are the spins alone, without the orbital moments that spin–orbit coupling brings. The real moments on neptunium, and their order, may be quite different, or they may vanish.", "r²SCAN puts the filled 5f levels of neptunium too high and the empty ones too low, so the real gap may be much wider than r²SCAN's.", "r²SCAN+rVV10 can choose the wrong magnetic order, or give one to a crystal that really has none."], "values": {"mean_charges_e": {"Cs": 0.77, "Y": 1.98, "Np": 1.81, "Se": -1.33}, "mean_basin_volumes_Å3": {"Cs": 37.4, "Y": 15.7, "Np": 22.4, "Se": 37.8}}, "structure": {"cell": {"a": 7.414, "b": 4.278, "c": 8.682, "beta": 106.55}, "sites": [["Cs", "1a", 0, 0, 0], ["Cs", "1e", 0.5, 0.5, 0], ["Y", "1f", 0, 0.5, 0.5], ["Np", "1g", 0.5, 0, 0.5], ["Se", "2m", 0.2235, 0, 0.6879], ["Se", "2n", 0.2643, 0.5, 0.3104]], "relaxed_in": "r²SCAN+rVV10", "starting_structure": "a calculated one from the Alexandria database"}, "ground_state": {"method": "r²SCAN+rVV10", "program": "our DFT code", "energy_above_hull_meV_per_atom": 3, "magnetic_order": "antiferromagnetic"}, "run_times": {"this_property": ["Our DFT code, r²SCAN+rVV10 single point with Bader charges (16 atoms, 80 k-points, spin-polarised): 5.3 min on 16 vCPUs (Intel Xeon)."]}}